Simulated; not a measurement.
{"formula": "NaAg2CrBr6", "space_group": "R3", "property": "band gap", "method": {"name": "HSE06, without phonons or spin–orbit coupling", "program": "dft", "known_error": "In our tests on 44 magnetic insulators of 3d metals, HSE06 missed the measured gap, mostly an edge of absorption, by 0.7 eV on average, and was usually too wide."}, "notes": ["The least direct gap is taken within one spin.", "HSE06's band edges were sought on its k-mesh, at points where the ground state's bands lie at or near their edges, and where its own levels pointed to a narrower gap. So a place that symmetry doesn't fix is usually taken from those bands, and is only rough.", "Coordinates of k are in the reciprocal axes of the conventional cell.", "The remaining notes are on the crystal's structure and ground state.", "r²SCAN+U+rVV10 can choose the wrong magnetic order, or give one to a crystal that really has none."], "values": {"band_gap_eV": 2.29, "gap_type": "indirect, but nearly direct", "valence_top_at": "zone-boundary point k = (0, 0.5, 1)", "conduction_bottom_at": "near k = (0.18, 0.24, 0.93)", "least_direct_gap_eV": 2.3, "least_direct_gap_at": "zone-boundary point k = (0, 0.5, 1)", "sizes_of_the_largest_moments_within_atomic_spheres_μB": {"Cr": 2.94}}, "structure": {"cell": {"a": 6.98, "c": 18.47}, "sites": [["Na", "3a", 0, 0, 0], ["Ag", "3a", 0, 0, 0.1949], ["Ag", "3a", 0, 0, 0.711], ["Cr", "3a", 0, 0, 0.5073], ["Br", "9b", 0.0454, 0.3576, 0.096], ["Br", "9b", 0.0391, 0.6604, 0.2548]], "relaxed_in": "r²SCAN+U+rVV10 (U = 1 eV on Cr)", "starting_structure": "a calculated one from the Alexandria database"}, "ground_state": {"method": "r²SCAN+U+rVV10", "program": "dft", "energy_above_hull_meV_per_atom": 48, "band_gap_eV": 1.3, "magnetic_order": "ferromagnetic"}, "notes_on_the_results": {"notes": ["At their nearest, the two edges' k-points lie 0.24 Å⁻¹ apart.", "Both edges belong to the majority spin."]}, "run_times": {"this_property": ["HSE06 single point with band energies (10 atoms, 3×3×3 k-mesh, bands at 5 k-points, spin-polarised): 34 s on 16 vCPUs (AMD EPYC)."]}}